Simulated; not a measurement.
{"property": "binding of a point defect to a dislocation", "host": "GaP", "host_structure": "zinc-blende", "dislocation": "Lomer edge dislocation", "burgers_vector": "1/2⟨110⟩, 3.86 Å long", "line": "⟨110⟩", "glide_plane": "{001}", "core": "Ga core", "form": "5/7 ring (rings as seen along the line)", "defect": "B in place of Ga", "series": ["Substitutes for Ga, and its vacancy, at the Lomer edge dislocation (Ga core) in GaP, by defect", "B in place of Ga at the dislocations of GaP, by dislocation"], "definition": "The defect's energy in the perfect crystal less that at its best place found at the core, each over the same cell without it, so that a positive value means attraction. The defect is defined by the atoms added and removed, and may take any shape. The main value has the Fermi level at the middle of each method's own gap, and on each side the charge that HSE06 makes stable there, among those found. The cores' own bands keep their filling.", "cell": "A periodic cell of 560 atoms, 15.4 Å long along the line, has two straight dislocations of opposite sign. Each lies 19 Å from the nearest other, and the cell was strained to cancel its mean stress, except along the line. The two cores are chemically unlike, and can carry opposite charges, which shifts each one's electrostatic potential. One dislocation takes the defect.", "method": "Plane-wave PAW DFT in our DFT code, at 0 K, with no vibrations or spin–orbit coupling. Every run has a cutoff of 330 eV (the middle of its fade, and below the program's default for many elements) and Gaussian smearing of 0.01 eV. r²SCAN relaxed the structures, at its own lattice. The values in HSE06 and a dielectric-dependent r²SCAN hybrid (10.7% exact exchange, which is 1/ε∞ in r²SCAN) are single points on those. Each supercell's energy follows our DFT code's search for lower electronic states, magnetic ones included. The reference is a perfect supercell of 576 atoms with the same length along the line. Forces are under 0.02 eV/Å, at the k-point (¼, ¼, ¼). Charged cells have Kumagai and Oba's correction, with r²SCAN's static permittivity (a mean of 11.4), and the two cells are aligned by the potential at the atoms farthest from the cores. A charge counts only where our own test finds its carriers bound to the defect, and not spread through the cell or along a core. A carrier that only a hybrid's own relaxation would trap is missed.", "search": "At the core the learned potential PET-MAD made 54 relaxations, from unlike sites and from random leaps. At each charge of the main search another learned potential relaxed 34 starts. DFT relaxed 13 structures: the lowest of those and some sites picked for their strain or bonding, and at other charges its own lowest and some with a bond opened. The perfect crystal was searched likewise, with 4 in DFT.", "known_errors": "This kind of calculation missed its small check against measurements. In Si, r²SCAN binds neutral O 44% and neutral B 90% more strongly than measured, and neutral Au 53% more weakly, though measurements average over sites. A weaker check of sites, mostly against images of nitride alloys, passed with 9 of 10: in eight cases in GaN, AlN and diamond (four from one experiment) r²SCAN puts the solute on the observed side of the core, as its size alone would, and in GaN it picks the dislocation that gathers more Al, but not the one that gathers more Mg. Binding energies in other hosts, and the charge levels, are unchecked. In 15 repeats, a cell with 1.8 times the atoms changed r²SCAN's binding by 0.025 eV (3%) on average, and by up to 0.08 eV (20%) for a charged dopant in GaAs. In 5, a longer line changed it by 0.016 eV (1%) on average. In 29 random cases, two searches from different seeds, one twice as wide and neither with exchanges of atoms, gave main values within 0.05 eV in 25. For a vacancy and an interstitial in SiC they differed by 0.6 and 0.7 eV (19 and 66%). In 6 cases the energy at some charge differed by over 0.1 eV, so the other charges and the levels are less sure. On 67 bindings in 14 semiconductors, r²SCAN in VASP differed by 0.024 eV (2%) on average, and at most by 0.18 eV (43%), for Cu in InP. That leaves out five in which VASP ended in another spin state, and those in which it gave no value. In 58 tests of r²SCAN, PBEsol and RPBE on small cells, these settings gave forces within 0.5% of those at 600 eV with the default cores.", "doubts": ["Some of these results are doubtful; see the notes after them."], "charge": {"at_the_core": 0, "in_the_perfect_crystal": 0}, "binding_energy_eV": {"r²SCAN": 1.26, "HSE06": 1.29, "dielectric-dependent r²SCAN hybrid": 1.29}, "agreement": "All find attraction. They span 0.03 eV, or 2% of their mean size.", "by_charge": {"+2": {"r²SCAN at the core": "4 P at 1.97–2.03 Å, 0.0 μB, but not stable while the clean core is neutral, so the core itself may hold these carriers", "r²SCAN in the perfect crystal": "leaves holes in a band"}, "+1": {"r²SCAN at the core": "4 P at 1.97–2.02 Å, 1.0 μB", "r²SCAN in the perfect crystal": "not calculated"}, "0": {"r²SCAN at the core": "4 P at 1.97–2.02 Å, 0.0 μB", "r²SCAN in the perfect crystal": "4 P at 2.07 Å, 0.0 μB", "binding_eV": {"r²SCAN": 1.26, "HSE06": 1.29}}, "−2": {"r²SCAN at the core": "leaves electrons in a band", "r²SCAN in the perfect crystal": "leaves electrons in a band"}}, "charge_levels": {"about": "Transitions between the charges that count, in eV above the perfect crystal's valence edge, so with no shallow, hydrogen-like ones. HSE06 has only the charges that r²SCAN makes stable, or nearly so, in or near its gap, at the core or in the crystal. The core's are given only within the window in which the clean core stays neutral, as judged by the clean array's bands and by opening a bond to trap two carriers.", "r²SCAN": {"crystal's_gap": 1.85, "in_the_perfect_crystal": "none found", "window": [0.34, 1.14], "at_the_core": "none found", "binding_eV_with_the_Fermi_level_at_the_window's_ends": [1.26, 1.26]}, "HSE06": {"crystal's_gap": 2.23, "in_the_perfect_crystal": "none found", "window": [0.5, 1.59], "at_the_core": {"+1/0": 0.55}, "binding_eV_with_the_Fermi_level_at_the_window's_ends": [1.35, 1.29]}}, "by_place": {"about": "r²SCAN's binding at each unlike place that it relaxed, with the charge 0 there and in the perfect crystal. ", "columns": ["x from the core's middle (Å)", "y", "the clean site's volume (% over the crystal's)", "nearest atoms", "binding (eV)"], "rows": [[0.0, -4.4, -10.6, "4 P at 1.97–2.02 Å", 1.26], [1.3, -1.9, 3.7, "3 P + 1 Ga at 2.00–2.22 Å", 0.59], [-9.7, 7.0, 0.0, "4 P at 2.03–2.09 Å", 0.02, "between the dislocations"], [0.0, 3.9, 11.0, "4 P at 2.12–2.18 Å", -1.04]]}, "structures_in_r²SCAN": {"about": "Of the main states. Atoms are given in Å from the guest, with z along the line, and at the core y normal to {001}. The crystal's nearest neighbours are 2.36 Å apart. A Löwdin charge depends on its basis, and suits only a comparison of the two places.", "clean_core": {"period_ang": 3.86, "in_7.71_ang_of_line": {"rings_of_3_4_5_or_7_atoms": {"5": 4, "7": 4}, "atoms_without_their_four_usual_neighbours": {"Ga bonded to 1 Ga and 3 P": 4}}, "shortest_and_longest_bonds_ang": {"Ga–P": [2.27, 2.62], "Ga–Ga": [2.42, 2.42]}, "least_and_greatest_bond_angle_deg": [99, 133]}, "at_the_core": {"ang_from_the_core's_middle": 4.4, "side": "the extra half-plane's (compressed)", "clean_site's_Voronoi_volume_percent_over_the_crystal's": -10.6, "clean_site's_neighbours": {"P": 4}, "electron's_potential_energy_at_the_clean_site_over_the_far_atoms'_eV": 0.84, "nearest_atoms": "4 P at 1.97–2.02 Å", "ang_off_its_site": 0.02, "host_atoms_that_moved_over_0.3_bonds": 0, "Lowdin_charge_e": -0.46, "moment_added_to_the_cell_muB": 0.0, "atoms": ["B 0.00 0.00 0.00", "P 1.55 1.22 0.00", "P -1.55 1.22 0.00", "P 0.00 -1.13 -1.68", "P 0.00 -1.13 1.68", "Ga 1.20 2.62 1.90", "Ga -1.20 2.62 1.90", "Ga 1.20 2.62 -1.90", "Ga -1.20 2.62 -1.90", "Ga 3.56 0.13 0.00", "Ga -3.56 0.13 0.00", "Ga 1.87 -2.48 1.88", "Ga -1.87 -2.48 -1.88", "Ga 1.87 -2.48 -1.88", "Ga -1.87 -2.48 1.88", "Ga 0.00 -0.01 3.76", "Ga 0.00 -0.02 -3.76"]}, "in_the_perfect_crystal": {"nearest_atoms": "4 P at 2.07 Å", "ang_off_its_site": 0.0, "host_atoms_that_moved_over_0.3_bonds": 0, "Lowdin_charge_e": -0.39, "moment_added_to_the_cell_muB": 0.0, "relaxation_volume_from_the_cell's_pressure_ang3": -20.5, "atoms": ["B 0.00 0.00 0.00", "P 0.00 2.07 0.00", "P -1.95 -0.69 0.00", "P 0.98 -0.69 1.69", "P 0.98 -0.69 -1.70", "Ga -1.09 3.07 1.89", "Ga -1.09 3.07 -1.89", "Ga -3.25 0.00 1.89", "Ga -3.25 0.00 -1.89", "Ga 2.18 3.07 0.00", "Ga -2.17 -3.08 0.00", "Ga 3.26 0.00 1.88", "Ga 1.08 -3.08 -1.88", "Ga 3.26 0.00 -1.88", "Ga 1.08 -3.08 1.88", "Ga -0.01 0.00 3.78", "Ga -0.01 0.00 -3.78"]}}, "notes_on_the_results": {"doubts": ["So whatever happens over about 5 Å from a core may owe more to the cell than to a lone dislocation."]}, "run_times": ["r²SCAN relaxation of the host alone in the dipole's cell, with a search for lower electronic states, in our DFT code (560 atoms): 37 s on one H200.", "a search of a defect's sites and shapes, with the learned potential PET-MAD, 2 runs (560 to 576 atoms): 188 to 381 s each on 16 vCPUs (AMD EPYC).", "r²SCAN relaxation of the defect in the dipole's cell, with a search for lower electronic states, in our DFT code, 13 runs (560 atoms): 40 to 136 s each on one H100.", "relaxations with a learned potential, and not DFT, 7 runs (560 to 576 atoms): 3 to 8 s each on one shared H100.", "HSE06 single point of the defect in the dipole's cell, with a search for lower electronic states, in our DFT code, 3 runs (560 atoms): 81 to 90 s each on one H100.", "HSE06 single point of the host alone in the dipole's cell, with a search for lower electronic states, in our DFT code (560 atoms): 84 s on one H200.", "r²SCAN relaxation of carriers that the clean core traps, in the dipole's cell, with a search for lower electronic states, in our DFT code (560 atoms): 41 s on one H200.", "HSE06 single point of carriers that the clean core traps, in the dipole's cell, with a search for lower electronic states, in our DFT code (560 atoms): 81 s on one H100.", "r²SCAN relaxation of carriers that the clean core traps, in the dipole's cell, with a search for lower electronic states, in our DFT code (560 atoms): 63 s on one H100.", "dielectric-dependent r²SCAN hybrid single point of the defect in the dipole's cell, with a search for lower electronic states, in our DFT code (560 atoms): 108 s on one H100.", "dielectric-dependent r²SCAN hybrid single point of the host alone in the dipole's cell, with a search for lower electronic states, in our DFT code (560 atoms): 104 s on one H200.", "r²SCAN relaxation of the host alone in the perfect supercell, with a search for lower electronic states, in our DFT code (576 atoms): 35 s on one H200.", "r²SCAN relaxation of the defect in the perfect supercell, with a search for lower electronic states, in our DFT code, 4 runs (576 atoms): 42 to 54 s each on one H100.", "HSE06 single point of the defect in the perfect supercell, with a search for lower electronic states, in our DFT code (576 atoms): 89 s on one H100.", "HSE06 single point of the host alone in the perfect supercell, with a search for lower electronic states, in our DFT code (576 atoms): 79 s on one H200.", "dielectric-dependent r²SCAN hybrid single point of the defect in the perfect supercell, with a search for lower electronic states, in our DFT code (576 atoms): 122 s on one H100.", "dielectric-dependent r²SCAN hybrid single point of the host alone in the perfect supercell, with a search for lower electronic states, in our DFT code (576 atoms): 112 s on one H200."]}